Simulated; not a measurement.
{"formula": "MnNiPd3", "space_group": "Cmcm", "property": "plasma frequency and Fermi velocity", "method": {"name": "r²SCAN", "program": "The DFT code and BoltzTraP2 26.3.1", "known_error": "In our tests on 28 metals, its plasma frequencies missed the measured ones by 13% in the median and were mostly too high, most of all in the magnets Fe and FeSn, at 1.7 and 2.6 times the measured."}, "notes": ["BoltzTraP2 interpolated the bands from 13230 irreducible k-points. The sums over the Fermi surface are at 300 K, without spin–orbit coupling. The plasma frequency is Drude's, unscreened. All electrons are taken to have one mean free path λ, which isn't calculated. Correlations that make electrons heavier are left out.", "These are the figures of the magnetic order that is given, and can change much with that order.", "The remaining notes are on the crystal's structure and ground state.", "r²SCAN can give a metal moments that are too large, or that the real one lacks, and can choose the wrong order."], "structure": {"cell": {"a": 3.895, "b": 18.463, "c": 3.895}, "sites": [["Mn", "4c", 0, 0.1513, 0.25], ["Ni", "4c", 0, 0.3484, 0.25], ["Pd", "4c", 0, 0.5545, 0.25], ["Pd", "4c", 0, 0.7501, 0.25], ["Pd", "4c", 0, 0.9445, 0.25]], "relaxed_in": "r²SCAN", "starting_structure": "a calculated one from the Alexandria database"}, "values": {"plasma_frequency_eV": 3.35, "rms_fermi_velocity_1e5_m_per_s": 3.33, "resistivity_times_mean_free_path_1e-16_ohm_m2": 16.7, "lowest_plasma_frequency_eV": 2.3, "highest_plasma_frequency_eV": 3.96, "resistivity_times_mean_free_path_along_best_axis_1e-16_ohm_m2": 11.8, "resistivity_times_mean_free_path_along_worst_axis_1e-16_ohm_m2": 35.8}, "ground_state": {"method": "r²SCAN", "program": "dft", "energy_above_hull_meV_per_atom": 47, "magnetic_order": "antiferromagnetic"}, "notes_on_the_results": {"notes": ["The plasma frequency is 3.96 eV along a, 3.57 along c and 2.30 along b, with a root mean square of 3.35. On their own k-mesh, these sums have 0.54 states per eV and atom at the Fermi level.", "The resistivity times λ is 11.8 × 10⁻¹⁶ Ω m² along a, 14.8 along c and 35.8 along b, with a harmonic mean of 16.7."]}, "run_times": {"this_property": ["r²SCAN single point with band energies, 117 runs (20 atoms, 324 k-points, spin-polarised): from 51 s (bands at 160 k-points) to 5.0 min (bands at 210 k-points) on 16 vCPUs, summing to 2.9 h.", "BoltzTraP2, band interpolation and Boltzmann transport, 5 runs (20 atoms, 32 bands): from 5 s (68 irreducible k-points) to 33 s (2,312 irreducible k-points) on 4 vCPUs (Intel Xeon), summing to 67 s.", "BoltzTraP2, band interpolation and Boltzmann transport, 2 runs (20 atoms, 32 bands): 2.5 min (6,336 irreducible k-points) and 13 min (13,230 irreducible k-points) on 32 vCPUs (AMD EPYC).", "Together these used 54 vCPU-hours."]}}